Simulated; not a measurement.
{"formula": "RbMnTe2", "space_group": "I-4m2", "property": "magnetic ground state among collinear orders", "method": {"name": "r²SCAN+rVV10", "program": "dft", "known_error": "On metals of V to Ni other than oxides and halides in our tests, it told rightly whether a magnet has a net moment or is an antiferromagnet in 82 of 96, made strong magnets' net moments 14% too large on average, and gave moments to 13 of 22 that have no magnetic order. Its competing phases and elements may have used any of our builds. Put on one zero, their energies agreed within 0.13 meV per atom in nine of ten, but about one magnetic run in fifty ended in another state."}, "notes": ["The moments are spins alone, and a site's is that within a sphere whose radius is about 0.4 of its atom's shortest bond.", "The values with spin–orbit coupling rest on a further run, with no atom moved and the spins started along c. All the others leave it out.", "The polarisation is averaged over about 0.1 eV.", "A real form can lie above another if it is made at high pressure or temperature. DFT can also misrank two forms, as r²SCAN puts rutile above anatase, and hcp Co above bcc.", "r²SCAN+rVV10 can give a metal moments that are too large, or that the real one lacks, and can choose the wrong order."], "caution": "Some of these results are doubtful; see the notes after them.", "structure": {"cell": {"a": 4.304, "c": 14.893}, "sites": [["Rb", "2a", 0, 0, 0], ["Mn", "2c", 0, 0.5, 0.25], ["Te", "4e", 0, 0, 0.3542]], "relaxed_in": "r²SCAN+rVV10", "starting_structure": "a calculated one from the Materials Project"}, "values": {"magnetic_order": "ferromagnetic", "kind_of_order_is_decided_in_this_method": true, "net_moment_μB_per_formula_unit": 4.0, "magnetisation_T": 0.34, "site_moments_μB": {"Mn": 4.13, "Te": -0.14}, "spin_polarisation_at_fermi_level_percent": 100, "whole_band_gap_of_the_insulating_spin_eV": 1.9, "with_spin_orbit": {"sizes_of_spin_moments_μB": {"Mn": 4.14}, "net_spin_moment_μB_per_formula_unit": 4.04}, "without_it_on_the_same_k_points": {"sizes_of_spin_moments_μB": {"Mn": 4.13}, "net_spin_moment_μB_per_formula_unit": 4.0}, "list_of_orders": [{"order": "parallel spins", "energy_meV_per_magnetic_atom": 0}, {"order": "spins opposed in none of the Mn–Mn pairs at 4.28 Å and half at 8.11 Å", "energy_meV_per_magnetic_atom": 17.5}, {"order": "spins opposed in none of the Mn–Mn pairs at 4.28 Å and all at 8.11 Å", "energy_meV_per_magnetic_atom": 44}, {"order": "spins opposed in half of the Mn–Mn pairs at 4.28 Å and half at 8.11 Å", "energy_meV_per_magnetic_atom": 122}, {"order": "spins opposed in all of the Mn–Mn pairs at 4.28 Å and half at 8.11 Å", "energy_meV_per_magnetic_atom": 202}]}, "ground_state": {"method": "r²SCAN+rVV10", "program": "dft", "energy_above_hull_meV_per_atom": 138}, "notes_on_the_results": {"notes": ["By their coarse meshes of k-points, the list's energies can be several meV off.", "Another structure of this formula, one from Alexandria in space group Pnma, lies 82 meV per atom below the crystal.", "This is the lowest state found from five collinear starts. The list's distances and energies, per Mn, are from rougher runs with fewer k-points, on the structure relaxed from parallel spins. With the two compared states relaxed and with the full k-points, the best other state of short period (spins opposed in none of the pairs at 4.28 Å and all at 8.11 Å) lies 30 meV per Mn higher. An order that turns over less often, as with two layers up and two down, or unevenly, as with one spin in four, lies closer to parallel spins, at +16.8 meV per Mn with the full k-points, but isn't counted as the best other state.", "The best other state, which lay at +44 meV per Mn in the rougher runs, has relaxed into a structure that differs from the ground state's by a strain of up to 6.3%. A start with parallel spins that is relaxed from there reaches no clearly lower form.", "The Mn ions lie on a symmetry axis and, by a rough count from the net moment, may have their d level partly filled, and no run started from a Jahn–Teller distortion that alternates from ion to ion. So r²SCAN+rVV10 could have missed a gap that needs such a distortion, or an order of the orbitals or charges.", "It is a half-metal, with its gap in the minority spin."]}}